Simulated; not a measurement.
{"formula": "LiSi2N3", "space_group": "Cmc2_1", "property": "point defect", "of": {"defect": "Mg on Li's site"}, "method": {"name": "HSE06 supercell at one k-point, with the atoms held where r²SCAN left them after a search in PBEsol, and corrected for its size", "program": "VASP 6.6.1, with our DFT code for the band gap and the permittivities, and pydefect 0.10.1 for the correction"}, "notes": ["Charges from +1 to −1 were calculated, in a supercell of 96 atoms whose images lie 10.6 Å apart. There, at one mean-value k-point, away from Γ, VASP relaxed eleven defect structures with PBEsol, and then, with r²SCAN, the best at each charge that the defect held. A relaxation stops, often at its first step in the second functional, once it is predicted to gain under 4 meV more in the first or 8 meV in the second, and that gain is counted. One that runs out of steps may have up to 50 meV left. The size correction (after Kumagai and Oba) uses a static permittivity of 7.7 to 9.5 by axis.", "This Mg has its usual valence at a charge of +1, so at −1 the last electrons may be trapped on the host's atoms beside it, or lie in its own 3s shell. Only the nearest neighbours are listed, so longer bonds may be left out.", "The remaining notes are on the crystal's structure and ground state.", "The gap in r²SCAN is typically 20 to 30% too narrow, by our tests."], "caution": "Some of these results are doubtful; see the notes after them.", "values": {"host_band_gap_eV": 6.51, "stable_charges": [1, -1], "transition_levels": [{"charges": "+1/-1", "above_valence_band_eV": 5.41, "below_conduction_band_eV": 1.09}]}, "structure": {"cell": {"a": 9.206, "b": 5.286, "c": 4.778}, "sites": [["Li", "4a", 0, 0.159, 0], ["Si", "8b", 0.1658, 0.3366, 0.4875], ["N", "4a", 0, 0.2255, 0.5666], ["N", "8b", 0.1981, 0.3606, 0.126]], "relaxed_in": "r²SCAN", "starting_structure": "a calculated one from the Materials Project"}, "ground_state": {"method": "r²SCAN", "program": "our DFT code", "energy_above_hull_meV_per_atom": 0, "magnetic_order": "none"}, "notes_on_the_results": {"notes": ["VASP then ran HSE06 on four of the defect's structures and on the perfect cell, with the atoms held. Those are the states that were stable in r²SCAN or might become so, and the hybrid hasn't tested any other charge. The valence-band top is the perfect cell's highest level, moved by r²SCAN's step from its k-point to the true top, and the gap of 6.5 eV is HSE06's by our DFT code.", "As the Fermi level rises through the gap, the defect's charge goes from +1 to −1. (+1/−1) lies 5.41 eV above the valence-band top and 1.09 eV below the conduction-band bottom. It takes more than one electron at once (negative U), and there the charge 0 lies 0.30 eV higher.", "Counting from the valence-band top, the study from r²SCAN's energies, in the same gap, has (+1/0) at 5.22 eV; (0/−1) unsettled at 5.72 eV. That study's energy at a charge of 0 isn't plain r²SCAN's, whose self-interaction tends to spread a carrier. The trapped electron's energy is taken from its orbital, as calculated in the same structure without that carrier. Not all of that study's levels are settled.", "At a charge of +1, it has 5 N at 2.07 to 2.49 Å, where Li had 4 N at 2.06 to 2.20 Å. At a charge of −1, it has 5 N at 2.09 to 2.22 Å, where Li had 4 N at 2.06 to 2.20 Å.", "With self-interaction taken out, the study in r²SCAN traps an electron 1.28 eV from the conduction-band bottom, at a charge of 0. Methods can differ by half an eV or more on such a carrier, even on one structure.", "HSE06 often makes so wide a gap too narrow, by a few tenths of an eV or, in the widest, by over 2 eV, so levels may lie further from one edge or both than is given, and one just inside the true gap may be missed."], "on_the_method": {"known_error": "Twenty donors' levels were 0.13 eV from measured ones on average, but the eight deeper than 0.1 eV were 0.3 off and the worst 1.2."}}, "run_times": {"this_property": ["Our DFT code, r²SCAN single point (12 atoms, 96 k-points): 4 s on 4 vCPUs (Intel Xeon 6975P-C).", "Our DFT code, HSE06 single point with band energies (12 atoms, 48 k-points, bands at 6 k-points): 32 s on 16 vCPUs (AMD EPYC).", "Our DFT code, r²SCAN single point with band energies (12 atoms, 216 k-points, bands at 4 k-points): 13 s on 4 vCPUs (Intel Xeon).", "Our DFT code, r²SCAN DFPT Γ-point phonons, permittivity and Born charges with their ground state (12 atoms, 96 k-points, further k-points of its own for the field's response): 46 s on 4 vCPUs (Intel Xeon 6975P-C).", "pydefect, finite-size charge corrections, 16 runs: 2 to 3 s each on 4 vCPUs, summing to 38 s.", "Its runs, timed or not, include those on the perfect crystal, and the semilocal search for the defect's structures."]}}